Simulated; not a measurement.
{"formula": "Ta4Nb3Zn", "space_group": "P4/mmm", "property": "orbital make-up of the electronic states", "method": {"name": "r²SCAN, with Löwdin's projections of the states", "program": "our DFT code", "known_error": "In our tests on 61 crystals, our DFT code and VASP agreed within 0.05 eV on a centre and 1 point on a share nine times in ten, but another choice of orbitals often changes a share by 10 to 60% of itself, and typically moves a centre by 0.1 eV, or by 0.3 for an early metal's d and 0.7 for a metal's p."}, "notes": ["Our DFT code projects the states on free atoms' orbitals, made orthogonal by Löwdin's method, and our own script averages over energy, so counts and shares are approximate.", "A shell's centre is the mean energy of the middle 80% of its filled states, over all its element's atoms, and its marks are the means around their 10% and 90% points. Its count includes its share of the bonds, so a formally empty shell has one too.", "In our tests against measurement (in arXiv:1505.05245 and arXiv:2007.11150), r²SCAN put the d states of Zn and Cd 1.6 to 3.2 eV too high.", "Energies are from the Fermi level, and states are counted down to −17 eV. A shell may have gaps between its marks, so its centre is a mean and needn't be a level. Weight in a distant band can pull a mark far out, and the centre too.", "Densities of states are of both spins, and are converged to about 5%, except beside narrow peaks and in dips. Those at the Fermi level are averaged over about 0.1 eV, so beside a steep edge they take in its tail.", "The rest of the states lies in shells that aren't named, such as most elements' outer s, or in no orbital, as between the atoms. Most metals' empty p shells aren't projected on, so their neighbours' counts and shares take in part of that weight.", "These states are calculated without spin–orbit coupling, which would split Ta 5d."], "structure": {"cell": {"a": 3.333, "c": 12.594}, "sites": [["Ta", "2g", 0, 0, 0.1311], ["Ta", "2g", 0, 0, 0.3835], ["Nb", "1c", 0.5, 0.5, 0], ["Nb", "2h", 0.5, 0.5, 0.2591], ["Zn", "1d", 0.5, 0.5, 0.5]], "relaxed_in": "r²SCAN", "starting_structure": "a calculated one from the Alexandria database"}, "values": {"filled_shells": {"Ta 5d": {"electrons_per_atom": 4.1, "centre_eV": -1.74, "lower_mark_eV": -3.9, "upper_mark_eV": -0.4}, "Nb 4d": {"electrons_per_atom": 4.3, "centre_eV": -1.75, "lower_mark_eV": -3.6, "upper_mark_eV": -0.4}, "Zn 3d": {"electrons_per_atom": 9.9, "centre_eV": -7.24, "lower_mark_eV": -7.4, "upper_mark_eV": -7.0}}, "states_at_the_fermi_level_per_eV_per_atom": 1.12, "mean_states_per_eV_per_atom_in_ranges_from_the_fermi_level": {"−1.5 to 0 eV": 1.31, "−0.3 to 0 eV": 1.26, "0 to 0.3 eV": 0.9, "0 to 1.5 eV": 0.61}, "shares_at_the_fermi_level_percent": {"Ta 5d": 45, "Nb 4d": 38, "the rest": 17}, "states_at_the_fermi_level_per_eV_per_atom_of_its_element": {"Ta 5d": 1.01, "Nb 4d": 1.13, "Zn 3d": 0.028}}, "ground_state": {"method": "r²SCAN", "program": "our DFT code", "energy_above_hull_meV_per_atom": 54, "magnetic_order": "none"}, "notes_on_the_results": {"notes": ["Within 1.5 eV of the Fermi level the density of states, per eV and atom and averaged over about 0.1 eV, is highest (1.54) at the lower end of that range. Within 1.5 eV of the Fermi level it is lowest (0.39) at +0.70 eV."]}, "run_times": {"this_property": ["Our DFT code, r²SCAN single point with density of states (8 atoms, 363 k-points, 2,400-point k-mesh for the density of states): 16 s on 16 vCPUs (AMD EPYC)."]}}